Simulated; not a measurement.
{"subject": "Diffusion of one Ta adatom at a close-packed step of Al(100)", "series": ["Adatoms at a close-packed step of Al(100), in which the adatom changes", "Ta adatoms at a close-packed step of metals' fcc (100) faces, in which the substrate's metal changes"], "substrate": "The cell has Al₈₀ and one adatom, in 11.28 × 12.93 Å at 84°, and is 23.8 Å high. It was cut from the fcc crystal (a = 3.990 Å in r²SCAN+rVV10), with close-packed rows along x, and its lowest 40 atoms are held. The slab is the vicinal (9 1 1) face, whose straight steps have no kinks and lie only four or five rows apart. The clean slab was relaxed in each semilocal method, also from one random shake, which found nothing lower by over 0.02 eV. No other reconstruction was tried, whatever the real face does.", "method": {"r²SCAN+rVV10": "Plane-wave PAW in the DFT code, with a cutoff of 450 eV (the middle of a smooth one), 3 × 3 k-points centred on Γ, Gaussian smearing of 0.15 eV extrapolated to zero, and a dipole correction. Spin is collinear, with a free moment. Each site and saddle is converged to 0.03 eV/Å on DFT's own forces, and each saddle's DFT curvature along its path is negative or nearly zero, unless a doubt says otherwise. Forces had an SCF tolerance of 1e-6 eV an atom, which is looser than the default. Each energy had the default, and the program's search for lower electronic states.", "PBEsol": "Converged in the same way at its own lattice constant (+0.6%), with a cutoff of 420 eV. r²SCAN+rVV10's points didn't give its barriers, so it had a search of its own, from those paths.", "RPBE": "Converged in the same way at its own lattice constant (+1.9%), with a cutoff of 420 eV. Its points began at r²SCAN+rVV10's, and it had no search of its own for other sites or paths.", "search": "The learned potential PET-MAD-S v1.6.0 and then PET-OMat-S v1.0.0, corrected to this case's 39 r²SCAN+rVV10 points, proposed the structures. From 20 unlike places it found 5 sites and traced 6 paths between sites, and 5 exchanges with one surface atom, of which DFT followed the lowest if it came within about 0.6 eV of the hops. Every energy here is DFT's, but which sites a saddle joins, and the stability of each point in other directions, rest on that corrected potential.", "left_out": "The energies have no zero-point or thermal part, and no spin–orbit coupling. The cell is neutral, and the surface has no defects but those named."}, "known_errors": ["Against 5 measured barriers along steps, r²SCAN+rVV10's median error is 35% (0.27 eV), and against 10 measured Ehrlich–Schwoebel barriers it is 0.15 eV (120% of their mean size), with 0.68 eV the worst. PBEsol's are 39% and 136%, and RPBE's 30% and 98%. Always guessing the median measured value would err by 18% and 0.05 eV (44%), so both miss our marks. It was noticed afterwards that one measured descent probably counts from a trap at the step's brink. Counted so, r²SCAN+rVV10's median error falls to 0.10 eV (85%), which still misses. Real steps have kinks, at which descent can be easier. On flat faces, mostly of metals, r²SCAN+rVV10's barriers have a median error of 26% against 87 measurements, which misses our mark of 20%.", "Against 26 measured adsorption energies of metal atoms, nearly all on metals, r²SCAN+rVV10's median error is 26% (0.53 eV; always guessing the measured median gives 15%), and it binds too strongly in 21. That misses our mark of 10%.", "A harder search from other starts, begun on another potential, was made for 7 random cases of this sort (1 slower one had not ended, and may do worse). It changed none of 27 barriers by over 0.03 eV, and 1 more had a value in only one of the searches. Rearranged structures are only met by chance, and it met one over 0.1 eV below the usual search's lowest in none of those cases.", "In 4 random cases at steps, one more layer with a finer k-mesh and more vacuum changed barriers by a mean of 0.02 eV (4% of their mean size) and at most 0.05 eV, and adsorption energies by a mean of 0.01 eV (1% or less of their mean size) and at most 0.01 eV. It changed one case's Ehrlich–Schwoebel barriers by more, from +0.09 to -0.06 eV by a hop, and from -0.07 to -0.16 by exchange. Wider terraces weren't tried. "], "meanings": "An adsorption energy is from the clean slab and the free atom, and is negative where the atom binds. The terrace's hop runs along the step, between the first and second rows behind the edge's own. A barrier for descending counts from the lowest site at the brink, or from the terrace's if the brink has none. An Ehrlich–Schwoebel barrier is the descent's saddle less that of the terrace's hop. In an exchange the adatom takes the place of an atom of the edge, and pushes it out to the step's foot. Exchange on the terrace and along the foot isn't covered, though on some (100) faces it is the terrace's easier move.", "doubts": ["Some of these results are doubtful; see the notes after them."], "energies_eV": {"barrier for hopping along the step's foot": {"r²SCAN+rVV10": 0.369, "PBEsol": 0.302, "RPBE": 0.271}, "barrier for descending by a hop": {"r²SCAN+rVV10": 2.077, "RPBE": 1.85}, "barrier for descending by exchange": {"r²SCAN+rVV10": 0.023, "RPBE": 0.011}, "adsorption energy at the step's foot": {"r²SCAN+rVV10": -5.695, "PBEsol": -6.399, "RPBE": -5.178}}, "not_found": ["r²SCAN+rVV10 has no barrier for hopping on the terrace, as its search found no stable site or no path for that.", "PBEsol has no barrier for hopping on the terrace, as its search found no stable site or no path for that.", "PBEsol has no barrier for descending by a hop, as the paths that were tried lead down into a rearranged structure.", "The adsorption energy in the rearranged structure isn't given in r²SCAN+rVV10, as a structure that it uses has a whole endless row of the surface slid along, which only so small a cell allows."], "agreement_between_methods": ["The barrier for hopping along the step's foot spans 0.098 eV among these 3 methods, or 31% of their mean size.", "The adsorption energy at the step's foot spans 1.221 eV among these 3 methods, or 21% of their mean size.", "Of descent by a hop and descent by exchange, descent by exchange is lower in r²SCAN+rVV10 and RPBE.", "They agree on the sign of each energy that more than one of them gives."], "sites_and_saddles_in_r²SCAN+rVV10": {"site at the brink": {"nearest_neighbours_A": "2 Al at 2.56, 2 Al at 2.58, 1 Al at 2.90", "distance_beyond_the_edge's_row_A": -1.28, "height_over_the_edge's_row_A": 1.24, "most_displaced_atom_of_the_slab": "Al, by 0.37 Å", "adatom's_Hirshfeld_moment_muB": 0.6, "cell's_moment_muB": 0.72, "change_in_the_work_function_eV": -0.38, "atoms_around_the_adatom_A": "Ta 0.00 0.00 0.00; Al -1.60 1.73 -1.00; Al 1.62 1.73 -0.99; Al -1.61 -1.43 -1.41; Al 1.62 -1.43 -1.41; Al 0.01 0.40 -2.87"}, "saddle of the descent by a hop": {"nearest_neighbours_A": "2 Al at 2.53, 1 Al at 2.73", "distance_beyond_the_edge's_row_A": 0.57, "height_over_the_edge's_row_A": 1.62, "most_displaced_atom_of_the_slab": "Al, by 1.05 Å, with its neighbours 1 Ta at 2.73 Å", "adatom's_Hirshfeld_moment_muB": 2.3, "cell's_moment_muB": 2.26, "change_in_the_work_function_eV": -0.48, "adatom's_rough_share_of_the_motion_along_the_path": 0.75, "atoms_around_the_adatom_A": "Ta 0.00 0.00 0.00; Al 1.86 -0.37 -1.67; Al -1.85 -0.39 -1.67; Al -0.01 1.56 -2.24; Al 1.39 -3.04 -2.04; Al 0.00 -1.18 -3.74; Al -1.39 -3.06 -2.04"}, "saddle of the descent by exchange": {"nearest_neighbours_A": "1 Al at 2.54, 1 Al at 2.56, 1 Al at 2.58, 1 Al at 2.60, 1 Al at 2.76", "distance_beyond_the_edge's_row_A": -1.23, "height_over_the_edge's_row_A": 1.06, "most_displaced_atom_of_the_slab": "Al, by 0.67 Å", "adatom's_Hirshfeld_moment_muB": 0.38, "cell's_moment_muB": 0.46, "change_in_the_work_function_eV": -0.3, "adatom's_rough_share_of_the_motion_along_the_path": 0.31, "atoms_around_the_adatom_A": "Ta 0.00 0.00 0.00; Al -1.33 2.02 -0.79; Al -1.39 -1.74 -1.27; Al 1.91 1.53 -0.81; Al 1.83 -1.42 -1.18; Al 0.21 0.35 -2.73; Al -2.56 0.40 -2.97; Al 0.31 3.26 -2.54"}, "site at the step's foot": {"nearest_neighbours_A": "1 Al at 2.53, 1 Al at 2.67, 1 Al at 2.69, 1 Al at 2.72, 1 Al at 2.89, 1 Al at 2.95", "distance_beyond_the_edge's_row_A": 2.51, "height_over_the_edge's_row_A": -0.17, "most_displaced_atom_of_the_slab": "Al, by 0.50 Å", "adatom's_Hirshfeld_moment_muB": 0.63, "cell's_moment_muB": 0.77, "change_in_the_work_function_eV": -0.17, "atoms_around_the_adatom_A": "Ta 0.00 0.00 0.00; Al -1.02 -0.70 -2.21; Al 0.68 -2.58 -0.14; Al 1.86 -0.74 -1.79; Al -1.07 2.07 -1.41; Al 1.71 1.97 -1.26; Al -2.09 -2.07 -0.17; Al 0.47 1.06 -3.70"}, "saddle along the step's foot": {"nearest_neighbours_A": "1 Al at 2.48, 2 Al at 2.68, 1 Al at 2.73", "distance_beyond_the_edge's_row_A": 2.31, "height_over_the_edge's_row_A": -0.06, "most_displaced_atom_of_the_slab": "Al, by 0.52 Å", "adatom's_Hirshfeld_moment_muB": 0.55, "cell's_moment_muB": 0.68, "change_in_the_work_function_eV": -0.2, "adatom's_rough_share_of_the_motion_along_the_path": 0.43, "atoms_around_the_adatom_A": "Ta 0.00 0.00 0.00; Al 0.01 -0.55 -2.41; Al 1.41 -2.27 -0.18; Al -1.41 -2.27 -0.19; Al 0.02 2.23 -1.57; Al 2.62 -0.30 -1.57; Al -2.63 -0.33 -1.60; Al -2.79 2.38 -1.49; Al 2.84 2.40 -1.50; Al 0.01 -3.31 -2.52"}, "rearranged structure": {"nearest_neighbours_A": "1 Al at 2.73, 1 Al at 2.76, 1 Al at 2.77, 1 Al at 2.81, 2 Al at 2.82, 1 Al at 2.83, 1 Al at 2.89, 1 Al at 2.91, 1 Al at 2.92", "distance_beyond_the_edge's_row_A": 4.53, "height_over_the_edge's_row_A": -2.04, "most_displaced_atom_of_the_slab": "Al, by 2.74 Å, with its neighbours 1 Al at 2.62, 1 Al at 2.73, 1 Al at 2.78, 1 Al at 2.82, 2 Al at 2.88, 1 Al at 2.91, 1 Ta at 2.92 Å", "adatom's_Hirshfeld_moment_muB": 0.0, "change_in_the_work_function_eV": -0.06, "atoms_around_the_adatom_A": "Ta 0.00 0.00 0.00; Al 1.29 -1.82 1.58; Al 1.41 1.53 -1.81; Al -1.42 1.54 -1.81; Al 1.41 -1.24 -2.09; Al -2.81 -0.02 0.16; Al 2.82 -0.02 0.17; Al -1.44 -1.21 -2.12; Al 1.37 2.43 0.76; Al -1.42 2.41 0.78; Al -0.15 -2.90 -0.33; Al -0.01 0.48 -3.95; Al -2.88 -3.00 -0.24; Al 2.92 -2.98 -0.28"}}, "clean_surface": {"work_function_eV": {"r²SCAN+rVV10": 4.39, "PBEsol": 4.31, "RPBE": 4.2}}, "free_atom": {"moment_muB": {"r²SCAN+rVV10": 3.0, "PBEsol": 3.0, "RPBE": 3.0}}, "notes_on_the_results": {"doubts": ["The search met a structure in which the atom has gone beneath the surface, or displaced or reacted with its atoms, and which is 1.71 eV lower in r²SCAN+rVV10 and 1.53 eV lower in PBEsol. So any barriers are those of a metastable adatom, and the barrier to that structure, which wasn't calculated, may be lower.", "In r²SCAN+rVV10 and PBEsol a path between sites leads down into a rearranged structure, on the corrected potential. It wasn't counted as a hop, so the atom may well sink or react before it hops, and no rates are given.", "At the rearranged structure an atom far from the adatom has moved by 1.5 Å, so its energy probably depends on the cell's size."]}, "run_times": ["r²SCAN+rVV10 relaxation of a bulk metal in the DFT code (1 atoms): 7 s on 8 vCPUs (AMD EPYC).", "r²SCAN+rVV10 relaxation of a clean slab (80 atoms): 227 s on 16 vCPUs (Intel Xeon 6975P-C).", "search for sites and paths on the learned potential PET-MAD-S v1.6.0 (81 atoms): 856 s on 8 vCPUs (AMD EPYC).", "r²SCAN+rVV10 single points that steer the search in the DFT code, 7 runs (81 atoms): 14 to 19 s each on one H100.", "search for sites and paths on the learned potential PET-OMat-S v1.0.0, corrected to the DFT points so far, 9 runs (81 atoms): 201 to 1,844 s each on 8 vCPUs (AMD EPYC, Intel Xeon).", "r²SCAN+rVV10 points that settle a minimum, and its search for lower states, in the DFT code, 6 runs (81 atoms): 23 to 59 s each on one H100.", "r²SCAN+rVV10 points that settle a saddle, and its search for lower states, in the DFT code, 5 runs (81 atoms): 33 to 51 s each on one H100.", "r²SCAN+rVV10 single point of a clean slab, with the search for lower states, in the DFT code (80 atoms): 194 s on 16 vCPUs (Intel Xeon).", "r²SCAN+rVV10 states of a free atom in the DFT code (1 atoms): 49 s on 8 vCPUs (AMD EPYC).", "r²SCAN+rVV10 single points for the adatom's vibrations in the DFT code, 2 runs (81 atoms): 38 to 61 s each on one H100.", "PBEsol relaxation of a bulk metal in the DFT code (1 atoms): 5 s on 8 vCPUs (AMD EPYC).", "PBEsol relaxation of a clean slab, 2 runs (80 atoms): 22 to 77 s each on 16 vCPUs (Intel Xeon).", "PBEsol single point of a clean slab, with the search for lower states, in the DFT code (80 atoms): 128 s on 16 vCPUs (Intel Xeon).", "PBEsol states of a free atom in the DFT code (1 atoms): 16 s on 8 vCPUs (AMD EPYC).", "PBEsol points that settle a minimum, and its search for lower states, in the DFT code, 5 runs (81 atoms): 22 to 38 s each on one H100.", "PBEsol points that settle a saddle, and its search for lower states, in the DFT code, 7 runs (81 atoms): 24 to 33 s each on one H100.", "PBEsol single points that steer the search in the DFT code, 4 runs (81 atoms): 10 to 19 s each on one H100.", "RPBE relaxation of a bulk metal in the DFT code (1 atoms): 6 s on 8 vCPUs (AMD EPYC).", "RPBE relaxation of a clean slab, 2 runs (80 atoms): 27 to 114 s each on 16 vCPUs (Intel Xeon, Intel Xeon 6975P-C).", "RPBE single point of a clean slab, with the search for lower states, in the DFT code (80 atoms): 258 s on 16 vCPUs (AMD EPYC 9755).", "RPBE states of a free atom in the DFT code (1 atoms): 17 s on 8 vCPUs (AMD EPYC).", "RPBE points that settle a minimum, and its search for lower states, in the DFT code, 2 runs (81 atoms): 25 to 29 s each on one H100.", "RPBE points that settle a saddle, and its search for lower states, in the DFT code, 3 runs (81 atoms): 35 to 40 s each on one H100."]}